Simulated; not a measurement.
{"formula": "FeCuSn4", "space_group": "I4/mcm", "property": "magnetic moments under pressure", "method": {"name": "r²SCAN, from cells of slightly less and more volume with the shape and atoms relaxed, at 0 K", "program": "dft", "known_error": "In our tests of r²SCAN on three strongly magnetic metals, the net moment's fall with pressure was within 12% of the measured one in two of them, but three times too small in YFe₂, and in 29 crystals whose d ln m/d ln V was 1 or more, another meta-GGA found no magnetic order in half, and typically differed by a factor of two in the rest."}, "notes": ["The values leave out spin–orbit coupling.", "The remaining notes are on the crystal's structure and ground state.", "r²SCAN puts the magnetic metals Cr, Fe and Co too low in energy beside many of their compounds, so one that has been made can seem unstable, most of all where that element is among its competing phases. r²SCAN puts grey tin, the reference for Sn, about 0.1 eV per atom too far below white tin, the metal (against the real difference in Mehl et al., arXiv:2010.07168). So a metal's formation energy can be about 0.1 eV too high for each Sn atom, as our fit to measured intermetallics also finds, with a wide scatter. That changes its energy above the hull only where elemental Sn is a competing phase.", "r²SCAN can give a metal moments that are too large, or that the real one lacks, and can choose the wrong order."], "values": {"log_moment_slope_with_log_volume": 1.79, "hydrostatic_bulk_modulus_GPa": 71.5}, "structure": {"cell": {"a": 6.546, "c": 11.291}, "sites": [["Fe", "4a", 0, 0, 0.25], ["Cu", "4c", 0, 0, 0], ["Sn", "16l", 0.162, 0.662, 0.1339]], "relaxed_in": "r²SCAN", "starting_structure": "a calculated one from the Alexandria database"}, "ground_state": {"method": "r²SCAN", "program": "dft", "energy_above_hull_meV_per_atom": 185, "magnetic_order": "antiferromagnetic"}, "notes_on_the_results": {"notes": ["With 2% less and more volume (steps of 0.02 in ln V), and the shape and atoms relaxed, in the same magnetic order, the pressure changes by +1.50 and −1.36 GPa, which is a bulk modulus of 71.5 GPa. Each 1% of volume changes a by 0.34% and c by 0.33%.", "The integral of the spin density's size, which is 0.51 μB per atom, changes by −3.76% when squeezed and by +3.40% when stretched, so d ln m/d ln V is 1.79."]}, "run_times": {"this_property": ["r²SCAN relaxation in a fixed cell, 7 runs (24 atoms, 192 k-points, spin-polarised): from 52 s (1 step) to 96 s (3 steps) on 16 vCPUs (Intel Xeon), summing to 8.4 min."]}}